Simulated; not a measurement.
{"film": "amorphous In–Ga–Zn oxide (In:Ga:Zn = 2:1:2)", "defect": "one F in place of an O", "series": "F atoms in place of O in amorphous In–Ga–Zn oxide (In:Ga:Zn = 2:1:2), from site to site", "method": "Plane-wave PAW DFT in our DFT code, at the one k-point (¼, ¼, ¼) and at the film's own fixed lattice. r²SCAN found the structures, with the middle of a smooth cutoff at 330 eV in the searches and then at 540 eV. HSE06, DD-PBE0 and HISS are single points at those structures, at 510 eV. DD-PBE0 has 1/ε∞ = 0.265 of exact exchange, by the film's calculated ε∞, and HISS is a double range-separated hybrid. An even number of electrons was relaxed without spin, and then tested for a lower magnetic state in r²SCAN, but not in the hybrids. \"HSE06, relaxed\" is no single point, but has each structure converged again in HSE06. At each charge DFT relaxed starting structures about the site. Where a first round of those gave a form of the wanted sort, with an even number of electrons, a learned potential proposed more. The lowest form of that sort was taken, which needn't be the lowest in the cell. Where hops were searched, it then settled, step by step, into any lower minimum that it reaches with its charge kept, either over less than 0.2 eV or, if that minimum is no hop away, by a way no higher than its lowest hop. The film wasn't annealed about it. At +1 it's the ion F⁻ at the chosen O's site, or within 2.5 Å of it. At −1, r²SCAN searched for a form that traps two further electrons on metals, of which one lies within 4.2 Å of that site or of the ion. Where there is none, or the level (+1/−1) lies over the conduction edge, it's a shallow donor as far as this search shows, and any such trap is at most metastable. Its starts had the ion at or beside its site, so that form and level are for an ion that has had no time to diffuse away. Parting into a neutral vacancy and a distant ion is often lower, and is estimated apart, where both were calculated. That adds the vacancy's formation energy to that of the added ion that is its cell's lowest in r²SCAN, with no interaction or barrier. Charge 0 wasn't searched, since all three traps of one electron that we tested gave it to the band in a larger cell. A formation energy has the Fermi level at the same method's conduction edge, counts F from ½F₂ and O from ½O₂ at rest, and has Kumagai and Oba's correction for a charge's images. A level (q/q′) is the Fermi level at which those charges' lowest forms tie. Unless they say otherwise, levels are counted from the same method's conduction edge in the perfect cell, with its atoms at rest, so a positive one is in the band. The valence edge is that cell's highest filled level, and a level under it means that the holes would rather be in the band. Two charges' forms may lie at different places, and what is calculated from both then includes the energy of that move. The edges are from a 2×2×2 mesh through Γ. Electrons that spread over more than a quarter of the atoms are the band's, and give no value. Atoms' charges and spins, lengths and harmonic wavenumbers are r²SCAN's, the last with all but the defect's own atoms held. A free energy adds the ideal gases, those atoms' modes and an O₂'s spin states, less the chosen O's three modes for each O of the film that those atoms include or replace, and no other change in the film's vibrations or edges. To see whether the glass itself had relaxed, each of r²SCAN's forms was undone and relaxed, which can miss a gain. A form one hop away wasn't, and may include one. It's the end of a hop that was recorded, and others may end lower. In, Ga and Zn count as bonded to O, F or N within 2.65, 2.35 and 2.5 Å, and to Cl within 0.35 more. Two anions are bonded within 2.1 Å, or 2.3 with Cl. A metal's count of O leaves out an added O₂. Its bond to O is broken or made if it passes that length by 0.15 Å on both sides. Coordinates are in Å from the middle of the defect's anions, or from the O that has most of a lone hole, as are a form's distances to the chosen site and to other forms. The film's change leaves out any atom that is added or taken out, with its bonds.", "film's_making": "The film is modelled by 7 cubic, periodic and stoichiometric cells of 161 atoms, with no surface and no hydrogen of their own. A learned potential cooled each from a melt, at 10 K/ps from 1,900 to 700 K, at no pressure. 1 more of this film's cells was dropped for beginning to crystallise. r²SCAN relaxed the cells to zero pressure, though a cube keeps a shear stress of about 1 GPa, and aged them: it put a vacancy (neutral, and +2) or a proton at each O, or a hydride beside each metal atom, relaxed, undid that and relaxed again, and kept any form that was over 0.04 eV lower with no O–O or metal–metal bond. A wider search can still find lower ones. A sputtered or ALD film isn't made so, and its structure may differ.", "known_errors": "At 30 sites of ten such defects in three compositions, r²SCAN's search was repeated with up to twice the starts and other random shakes. Of their 55 forms, 51 kept their energy within 0.05 eV. The other four differed by 0.3 to 0.5 eV (20 to 35% of r²SCAN's mean gap), two each way, so a search can miss a lower form. The two that fell were among the five traps beside F or Cl, so the level (+1/−1) may well be too high, there by 0.15 eV. In cells four times as large, relaxed again in r²SCAN at the lower cutoff and with no new search, 55 formation energies moved by 0.13 eV, and 39 levels by 0.12 (root mean squares; both about 9% of that gap). Those of charged added O, of two holes and of two trapped electrons moved by up to 0.5. At the same structures, 16 r²SCAN levels differed in VASP by 0.04 eV, and 47 formation energies by 0.08 (root mean squares; 3 and 6% of that gap). From each method's conduction edge, 27 two-electron levels of added O, and of N, F or Cl in an O's place, lay on average 0.60 eV higher in r²SCAN than in the RPA with G₀W₀'s edge, and 0.42 higher in HSE06 (20 and 14% of G₀W₀'s gap). DD-PBE0's and HISS's differed from the RPA's by 2 and 4% of it (root mean squares).", "lab_check": "No energy or level of this defect in an amorphous film was compared with a measurement, so those and their trends with composition are unchecked. In crystals, the enthalpies of making ZnF₂ and GaF₃ from their metals' oxides and F₂, with O₂ given off, were compared with measured ones, at 298 K and with r²SCAN's harmonic modes. HSE06's were 2.5% off (0.05 eV for each F; a root mean square), within our bar of 0.2 eV, r²SCAN's and DD-PBE0's 3%, and HISS's 6%. In crystalline In₂O₃ and ZnO, r²SCAN's search found no form that traps further electrons. That agrees with measured films of In₂O₃ and (Mg,Zn)O, in which F is a shallow donor, though most of their F gives no carrier. HSE06's gap of amorphous InGaZnO₄ is 21% under measured ones, and DD-PBE0's and HISS's are 8 to 9% over.", "cell": {"atoms": "In28 Ga14 Zn28 O91", "side_Å": 12.72, "film's_density_g/cm³": 6.03}, "site": "cell 4, site 117 (In2Zn2), an O that was chosen at random, apart from its cell's others", "that_O_in_the_perfect_film": {"its_metals_(and_how_many_O_each_has)": "Zn at 2.03 Å (4 O), Zn at 2.08 Å (4 O), In at 2.11 Å (5 O), In at 2.25 Å (6 O)", "Bader_charge_e": -1.28, "electron's_potential_energy_over_the_mean_at_O_eV": 0.07, "atoms_within_3.5_Å_of_it_xyz": "O 0.00 0.00 0.00; Zn -1.51 -0.45 1.28; Zn 1.15 0.07 1.73; In -0.45 0.89 -1.86; In 1.42 -1.36 -1.10; O 2.43 -1.25 0.75; O -0.19 -0.82 2.80; O 0.15 -0.93 -2.81; O 2.78 0.42 -1.50; O -2.57 -0.19 -1.89; O -2.33 -2.17 0.77; O -2.56 1.03 1.98; O 0.96 2.40 -2.30"}, "cell's_gap_eV": {"r²SCAN": 1.25, "HSE06": 2.37, "DD-PBE0": 3.21, "HISS": 3.31, "HSE06, relaxed": 2.43}, "calculated_static_permittivity_in_the_correction": 13.2, "charges": [{"charge": "+1", "starting_structures": "26", "it_is": "a fluoride ion", "its_anions": [{"atom": "F", "its_metals_(and_how_many_O_each_has)": "Zn at 2.24 Å (3 O), In at 2.26 Å (5 O), In at 2.31 Å (5 O)", "Bader_charge_e": -0.79}], "from_the_chosen_site_Å": 0.29, "film's_change": {"furthest_move": "Zn by 1.05 Å", "move_over_0.5_Å": "1 Zn, 3 O and 2 In", "bonds_broken": "2 In–O", "bonds_made": "2 In–O and 1 Zn–O"}, "atoms_within_3.5_Å_xyz": "F 0.00 0.00 0.00; Zn 0.97 -0.11 2.02; In 0.03 0.81 -2.10; In 1.28 -1.69 -0.92; O 2.18 -1.35 0.96; O 2.46 0.13 -1.41; O 0.02 -1.23 -2.60; O -0.38 -1.01 3.05; Zn -2.24 -1.10 2.15; O -2.91 -0.66 -1.63; O -0.84 3.28 0.39", "its_own_atoms'_wavenumbers_cm⁻¹": [274, 250, 168], "formation_energy_eV": {"r²SCAN": -1.48, "HSE06": -1.38, "DD-PBE0": -1.04, "HISS": -1.07}, "of_which_the_images'_correction_in_r²SCAN_eV": 0.11, "to_add_for_a_free_energy_eV": {"against": "1 bar of F₂ and 0.2 bar of O₂"}}, {"charge": "−1", "starting_structures": "35, of which 19 shared their charge with a band, or had no bond to hold it", "it_is": "a fluoride ion, with two electrons trapped near it", "its_anions": [{"atom": "F", "its_metals_(and_how_many_O_each_has)": "Zn at 2.17 Å (3 O), In at 2.23 Å (5 O), In at 2.37 Å (3 O)", "Bader_charge_e": -0.8}], "trapped_electrons": {"of_the_highest_filled_level": "In with 3 O has 25% (and gains 0.75 e), In with 5 O has 11% (and gains 0.30 e)", "closest_of_those_metals": "In–In at 2.89 Å, against 4.32 in the perfect film"}, "from_the_chosen_site_Å": 0.12, "film's_change": {"furthest_move": "In by 1.55 Å", "move_over_0.5_Å": "2 In, 1 Zn and 4 O", "bonds_broken": "4 In–O", "bonds_made": "2 In–O and 1 Zn–O"}, "atoms_within_3.5_Å_xyz": "F 0.00 0.00 0.00; Zn 1.09 -0.09 1.87; In 1.23 -1.42 -1.20; In 0.64 1.80 -1.40; O 2.27 -1.30 0.67; O 2.45 0.46 -1.50; Zn -2.09 -0.97 1.90; O -0.26 -0.93 2.90; O 0.01 -1.24 -2.92; O -2.84 -0.58 -1.81; O -2.70 0.82 2.03; O 2.57 1.11 2.09", "its_own_atoms'_wavenumbers_cm⁻¹": [293, 216, 186], "trapped_electrons'_Kohn–Sham_level_from_the_conduction_edge_eV": {"r²SCAN": -0.2, "HSE06": -0.77, "DD-PBE0": -1.53, "HISS": -1.27, "HSE06, relaxed": -1.07}, "formation_energy_eV": {"r²SCAN": 0.4, "HSE06": 0.14, "DD-PBE0": -0.22, "HISS": -0.13, "HSE06, relaxed": 0.09}, "of_which_the_images'_correction_in_r²SCAN_eV": 0.09, "to_add_for_a_free_energy_eV": {"against": "1 bar of F₂ and 0.2 bar of O₂"}}], "between_the_charges'_forms_in_r²SCAN_Å": {"+1 and −1": 0.3}, "levels_from_the_conduction_edge_eV": {"(+1/−1)": {"r²SCAN": 0.94, "HSE06": 0.76, "DD-PBE0": 0.41, "HISS": 0.47}}, "stablest_of_these_charges_at_the_conduction_edge,_before_any_hop": {"r²SCAN": "+1", "HSE06": "+1", "DD-PBE0": "+1", "HISS": "+1"}, "those_methods_agree_on_it": true, "formation_energy_of_this_site's_bare_vacancy,_before_any_settling_elsewhere,_by_charge_eV": {"+2": {"r²SCAN": 2.5, "HSE06": 2.49, "DD-PBE0": 3.19, "HISS": 3.16, "HSE06, relaxed": 2.58}, "0": {"r²SCAN": 3.38, "HSE06": 3.14, "DD-PBE0": 3.18, "HISS": 3.53, "HSE06, relaxed": 3.16}}, "energy_of_filling_it_from_½F₂,_with_electrons_at_the_conduction_edge_eV": {"from charge 0 to +1": {"r²SCAN": -4.86, "HSE06": -4.52, "DD-PBE0": -4.21, "HISS": -4.6}, "from charge +2 to +1": {"r²SCAN": -3.99, "HSE06": -3.87, "DD-PBE0": -4.23, "HISS": -4.24}}, "if_it_parts_into_that_vacancy_and_a_distant_ion": {"added_ions_compared_in_this_cell": 2, "formation_energy_of_the_lowest_at_−1_eV": {"r²SCAN": -3.25, "HSE06": -3.17, "DD-PBE0": -3.56, "HISS": -3.79}, "its_sum_with_the_neutral_vacancy's_eV": {"r²SCAN": 0.13, "HSE06": -0.03, "DD-PBE0": -0.38, "HISS": -0.25}, "that_sum_over_the_searched_form_at_−1_eV": {"r²SCAN": -0.28, "HSE06": -0.16, "DD-PBE0": -0.16, "HISS": -0.13}, "level_(+1/−1)_with_that_sum,_from_the_conduction_edge_eV": {"r²SCAN": 0.8, "HSE06": 0.68, "DD-PBE0": 0.33, "HISS": 0.41}, "note": "The bare vacancy is shallow in r²SCAN, so the band may take its electrons."}, "notes": ["At charge +1, relaxing in HSE06 led to another structure, with a move of 0.8 Å, so that has no value.", "At charge +1, the film doesn't go back once the defect is undone, but in r²SCAN stays 0.11 eV over where it began.", "At charge −1, in r²SCAN, the highest filled level lies over the conduction edge or within 0.3 eV of it, so in a larger cell the band may take its electrons.", "In r²SCAN, HSE06, DD-PBE0 and HISS it's a shallow donor here, unless the ion can leave its site behind, and this form at −1 is at most metastable.", "HSE06's relaxation of the perfect film moved an atom by 0.7 Å, so its formation energies may include a change of the film's own."], "note_on_the_runs": "A run of rough relaxations has up to four, with the time of all and the steps of the longest.", "run_times": ["rough r²SCAN relaxations of a search, in our DFT code, 33 runs (161 atoms): 87 to 4,647 s each on 4 vCPUs (AMD EPYC, Intel Xeon).", "relaxations with a learned potential, and not DFT (161 atoms): 8 s on one shared H100.", "r²SCAN relaxation and single point, in our DFT code, 3 runs (161 atoms): 374 to 502 s each on 8 vCPUs (Intel Xeon).", "single points in HSE06, DD-PBE0, HISS, with the search for lower states, in our DFT code, 2 runs (161 atoms): 47 to 59 s each on one H100.", "HSE06 relaxation and single point, in our DFT code, 2 runs (161 atoms): 32 to 41 s each on one H100.", "r²SCAN force constants by finite differences, in our DFT code, 3 runs (161 atoms): 207 to 296 s each on 8 vCPUs (AMD EPYC, Intel Xeon).", "the molecule F₂ in each method, with its modes, in our DFT code (2 atoms): 199 s on 8 vCPUs (AMD EPYC).", "the molecule O₂ in each method, in our DFT code (2 atoms): 48 s on one H200.", "rough r²SCAN relaxations of a search, in our DFT code (161 atoms): 46 s on 8 vCPUs (AMD EPYC).", "r²SCAN relaxation and single point, in our DFT code (161 atoms): 18 s on one H200.", "single points in HSE06, DD-PBE0, HISS, with the search for lower states, in our DFT code (161 atoms): 37 s on one H200.", "HSE06 relaxation and single point, in our DFT code (161 atoms): 30 s on one H200.", "single points in r²SCAN, HSE06, DD-PBE0, HISS, with the search for lower states, in our DFT code (161 atoms): 116 s on one H200.", "single points in HSE06, with the search for lower states, in our DFT code (161 atoms): 42 s on one H200."]}